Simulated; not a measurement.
{"material": "amorphous SiO₂/largely crystalline HfO₂ with an oxide layer of 75% Sr and 25% Li", "family": "dipole layers between amorphous silica and largely crystalline hafnia", "design": {"dopant": "Sr", "codopant": "Li", "share": 25}, "added_cations_1e14_per_cm2": {"Li": 1.81, "Sr": 5.44}, "method": "Learned potentials made this structure. NEP89 quenched the two films, and PET-MAD relaxed them, and then, with every mass set to 25 u, melted the middle of the stack at 5000 K, held it at 3200 K for 4.5 ps, cooled it to 1400 K in 9 ps and then to 100 K, and relaxed it. r²SCAN at 500 eV (PAW, Γ point, dipole correction) then relaxed it for up to 12 steps, towards 0.12 eV/Å. Atoms tagged 0 stayed where the potentials put them, and those tagged 2 moved as one body. The undoped stacks' and crystalline oxides' values were calculated beforehand in the DFT code, with the same PAW files. A threshold shift is the vacuum step of a blank, which is the same stack with a layer of HfO₂, less this stack's.", "check_against_measurements": "This method missed its check: for six elements, differences between mean shifts were 0.32 V off, where 0.25 was allowed and predicting no change gives 0.44. That supports a large change's direction, and not its size. The other quantities are unchecked. No measured shift was compared for Li. Measured with Sr alone, in other stacks: the most negative of five caps of unknown dose (Kirsch et al., Applied Physics Letters, 2008), whose shifts were 0.25 to 0.6 V in size (Sivasubramani et al., VLSI Symposium 2007).", "limits": "There is no silicon channel, gate metal or fixed charge, and the layer was put at the interface by hand. The potentials have no explicit long-range electrostatics. PET-MAD's energies favour large dipoles more than r²SCAN's do, so it probably exaggerates differences between layers. The slab's free faces can set its gap. The melt's height is fixed by an assumed volume for each oxide, which the added thickness mostly repeats.", "note": "This is one small glass. Its step scatters from glass to glass by 0.6 to 1.2 V, depending on the layer, so only the mean of many is a prediction. A state's shares are as the DFT code divides it among the atoms, and another division would give other shares.", "zero_of_the_shifts": "The blank only adds HfO₂ to HfO₂, which should shift nothing, yet its vacuum step lies 0.26 ± 0.05 V from that of the stack with no layer, for an unknown cause. So the zero of these shifts is unsure by about that much, and those from the blank were mostly more negative than the measured ones.", "threshold_shift_of_all_cells_V": {"mean": -1.219, "standard_error": 0.075, "cells": 128, "mean_from_the_stack_with_no_layer": -0.954}, "r2SCAN": {"vacuum_step_hafnia_less_silica_eV": -0.289, "slab_gap_eV": 3.572, "highest_filled_state_shares": {"O": 0.93, "Si": 0.02, "Hf": 0.03, "Sr": 0.01, "Li": 0.0}, "lowest_empty_state_shares": {"O": 0.54, "Si": 0.08, "Hf": 0.04, "Sr": 0.31, "Li": 0.03}, "threshold_shift_V": -1.139, "largest_force_left_eV_per_angstrom": 0.077, "dopants": {"Li": {"effective_coordination_number": 2.44, "oxygen_bond_angstrom": 1.886, "share_of_its_oxygens_on_Si": 0.2, "share_of_its_oxygens_on_Hf": 0.8}, "Sr": {"effective_coordination_number": 4.62, "oxygen_bond_angstrom": 2.459, "share_of_its_oxygens_on_Si": 0.41, "share_of_its_oxygens_on_Hf": 0.59}}, "Si_O_Si_bridges": 45, "oxygens_on_one_Si": 6, "O_O_bonds": 0}, "structure_from_the_learned_potentials": {"cell_angstrom": [10.5, 10.5, 29.0], "elements": "O Si Si Si O O O Si O O O Si Si O Si O Si Si Si O Si O O Si O O O Si Si O O O O O Si O O Si O O Si O O O O Si O O Si O O O O Si O Si O O O Si Si O O Si O O O O O O O O O O O O O O O Hf O O O Hf O O O Hf O O Hf O Hf O O O O Hf O O O Hf O O Hf O O Hf Hf Hf O O O Hf O Hf O O O O O Hf Hf Hf Hf O O O Hf Hf O O Hf O O O Hf Hf Hf O Hf O O O Sr Sr Sr O O Sr Sr O O Li Sr O O Li O", "tags": "001111000001101110010001101001100011101001111100110101001111100011011110122121111112121212212111211222211221211221212212121221111222122211212221111111111111111", "positions_angstrom": [[3.377, 3.662, 6.031], [4.443, 4.417, 7.015], [6.879, 6.152, 9.272], [7.464, 3.466, 10.975], [7.47, 7.832, 13.034], [10.034, 5.876, 11.186], [4.053, 10.207, 8.479], [3.452, 9.07, 7.477], [10.32, 10.194, 5.844], [0.429, 7.787, 7.128], [9.6, 4.135, 7.342], [4.507, 9.375, 12.601], [4.727, 0.242, 9.867], [0.727, 4.237, 5.387], [5.274, 4.123, 12.57], [4.573, 1.858, 9.951], [0.169, 7.367, 11.318], [1.226, 7.245, 8.476], [0.24, 4.218, 8.461], [2.677, 5.621, 14.072], [5.361, 7.169, 6.959], [0.87, 9.965, 8.299], [9.397, 2.346, 5.354], [8.441, 9.14, 12.8], [0.602, 1.184, 10.327], [4.699, 8.564, 6.572], [7.95, 2.088, 10.278], [9.644, 3.925, 5.755], [10.428, 0.563, 8.974], [3.322, 9.261, 13.701], [9.02, 10.388, 9.464], [4.219, 6.012, 6.892], [7.773, 5.666, 7.987], [6.551, 6.678, 5.967], [0.859, 2.734, 10.706], [4.314, 4.262, 11.252], [10.268, 3.588, 9.837], [0.819, 9.331, 6.799], [4.895, 3.457, 13.946], [2.749, 7.837, 8.314], [1.814, 3.294, 6.234], [7.118, 6.974, 10.652], [0.507, 3.304, 12.18], [6.341, 2.975, 12.026], [6.074, 5.564, 12.75], [1.306, 6.336, 13.823], [6.019, 4.172, 6.622], [0.948, 5.666, 8.572], [7.788, 0.456, 10.351], [6.342, 10.476, 9.816], [9.992, 1.498, 7.721], [9.729, 8.526, 11.947], [1.41, 1.772, 5.823], [3.89, 3.314, 9.998], [2.364, 9.515, 6.348], [7.235, 5.285, 6.477], [4.992, 7.858, 12.118], [2.328, 3.117, 10.311], [0.647, 7.841, 9.87], [10.018, 4.641, 12.242], [6.371, 7.043, 12.118], [4.112, 3.984, 8.539], [5.928, 7.349, 8.487], [10.37, 1.303, 6.14], [6.849, 4.596, 9.968], [10.448, 5.282, 13.682], [1.483, 3.366, 7.832], [7.994, 10.419, 11.874], [4.018, 10.07, 11.161], [8.543, 4.035, 12.08], [1.366, 7.194, 12.384], [8.346, 4.826, 5.361], [3.105, 1.572, 17.914], [3.355, 5.395, 21.829], [10.354, 0.144, 21.826], [8.616, 9.318, 19.747], [6.854, 7.922, 21.639], [6.608, 4.454, 18.482], [0.898, 7.472, 14.909], [3.306, 8.257, 19.445], [6.929, 7.011, 18.002], [1.526, 1.503, 20.0], [5.092, 6.838, 19.96], [10.355, 3.921, 23.215], [3.48, 9.505, 17.571], [8.603, 2.627, 23.586], [8.616, 3.965, 19.864], [1.604, 1.258, 22.108], [1.661, 0.304, 15.753], [5.104, 7.88, 23.594], [3.355, 3.92, 23.211], [10.112, 9.497, 17.626], [5.106, 1.257, 22.109], [1.565, 9.328, 19.33], [1.572, 6.859, 20.017], [5.023, 9.384, 19.633], [3.353, 2.669, 21.625], [8.635, 0.269, 18.295], [5.133, 1.754, 19.725], [1.608, 5.068, 23.645], [3.354, 0.142, 21.823], [8.605, 6.513, 22.126], [1.604, 2.627, 23.579], [8.446, 5.369, 16.315], [1.504, 5.502, 18.285], [8.605, 10.324, 23.642], [10.355, 5.397, 21.833], [6.796, 8.315, 19.515], [10.354, 9.177, 23.221], [1.509, 0.221, 17.684], [10.212, 4.318, 18.106], [5.105, 2.626, 23.581], [10.347, 2.672, 21.628], [8.489, 5.474, 18.385], [5.105, 5.066, 23.644], [10.352, 8.175, 19.489], [10.346, 7.924, 21.64], [8.602, 7.881, 23.601], [10.359, 1.584, 17.873], [6.853, 2.67, 21.626], [6.862, 9.777, 17.9], [8.604, 1.26, 22.111], [7.016, 2.772, 19.467], [5.107, 6.509, 22.122], [6.856, 3.919, 23.214], [8.616, 6.787, 20.001], [3.223, 6.84, 17.99], [1.715, 4.767, 16.507], [5.001, 0.331, 17.906], [3.355, 9.176, 23.218], [6.857, 5.396, 21.831], [1.606, 10.322, 23.64], [10.374, 2.861, 19.525], [5.104, 10.322, 23.64], [1.602, 7.881, 23.593], [8.606, 5.068, 23.646], [5.124, 5.783, 18.136], [3.18, 2.721, 19.537], [6.855, 9.175, 23.22], [1.591, 4.029, 19.697], [1.605, 6.51, 22.123], [6.856, 0.142, 21.826], [3.352, 7.92, 21.637], [10.333, 6.807, 18.011], [9.211, 7.762, 15.967], [6.507, 1.444, 14.275], [10.209, 3.755, 15.863], [8.958, 9.649, 14.216], [3.858, 4.237, 18.431], [3.66, 3.58, 15.919], [0.969, 9.67, 13.774], [5.082, 5.706, 16.182], [5.007, 0.983, 16.067], [6.756, 5.388, 15.538], [3.464, 7.395, 15.546], [5.705, 10.166, 13.247], [7.354, 1.819, 17.766], [3.544, 0.07, 15.252], [8.657, 1.442, 19.984]]}, "structure_after_r2SCAN": {"cell_angstrom": [10.5, 10.5, 29.0], "elements": "O Si Si Si O O O Si O O O Si Si O Si O Si Si Si O Si O O Si O O O Si Si O O O O O Si O O Si O O Si O O O O Si O O Si O O O O Si O Si O O O Si Si O O Si O O O O O O O O O O O O O O O Hf O O O Hf O O O Hf O O Hf O Hf O O O O Hf O O O Hf O O Hf O O Hf Hf Hf O O O Hf O Hf O O O O O Hf Hf Hf Hf O O O Hf Hf O O Hf O O O Hf Hf Hf O Hf O O O Sr Sr Sr O O Sr Sr O O Li Sr O O Li O", "tags": "001111000001101110010001101001100011101001111100110101001111100011011110122121111112121212212111211222211221211221212212121221111222122211212221111111111111111", "positions_angstrom": [[3.377, 3.662, 6.031], [4.443, 4.417, 7.015], [6.887, 6.177, 9.282], [7.449, 3.499, 10.997], [7.453, 7.912, 13.032], [10.011, 5.893, 11.152], [4.053, 10.207, 8.479], [3.452, 9.07, 7.477], [10.32, 10.194, 5.844], [0.429, 7.787, 7.128], [9.6, 4.135, 7.342], [4.512, 9.521, 12.606], [4.737, 0.274, 9.847], [0.727, 4.237, 5.387], [5.23, 4.227, 12.552], [4.618, 1.892, 9.928], [0.143, 7.391, 11.292], [1.226, 7.245, 8.476], [0.24, 4.218, 8.461], [2.658, 5.789, 14.093], [5.361, 7.169, 6.959], [0.87, 9.965, 8.299], [9.397, 2.346, 5.354], [8.425, 9.21, 12.755], [0.58, 1.187, 10.34], [4.699, 8.564, 6.572], [7.9, 2.127, 10.267], [9.644, 3.925, 5.755], [10.428, 0.563, 8.974], [3.295, 9.484, 13.679], [9.002, 10.413, 9.422], [4.219, 6.012, 6.892], [7.773, 5.666, 7.987], [6.551, 6.678, 5.967], [0.861, 2.74, 10.708], [4.3, 4.317, 11.208], [10.272, 3.58, 9.828], [0.819, 9.331, 6.799], [4.783, 3.592, 13.917], [2.749, 7.837, 8.314], [1.814, 3.294, 6.234], [7.09, 7.037, 10.648], [0.53, 3.346, 12.172], [6.317, 3.071, 12.06], [6.036, 5.66, 12.717], [1.27, 6.456, 13.804], [6.019, 4.172, 6.622], [0.948, 5.666, 8.572], [7.772, 0.494, 10.304], [6.34, 10.489, 9.759], [9.992, 1.498, 7.721], [9.696, 8.546, 11.908], [1.41, 1.772, 5.823], [3.895, 3.324, 9.993], [2.364, 9.515, 6.348], [7.235, 5.285, 6.477], [4.98, 7.982, 12.156], [2.339, 3.073, 10.303], [0.616, 7.86, 9.839], [10.024, 4.678, 12.231], [6.343, 7.143, 12.115], [4.112, 3.984, 8.539], [5.928, 7.349, 8.487], [10.37, 1.303, 6.14], [6.858, 4.641, 9.989], [10.45, 5.355, 13.652], [1.483, 3.366, 7.832], [7.988, 10.452, 11.805], [4.012, 10.148, 11.143], [8.564, 4.033, 12.077], [1.364, 7.223, 12.319], [8.346, 4.826, 5.361], [2.866, 1.964, 17.832], [3.12, 5.83, 21.768], [10.119, 0.58, 21.765], [8.39, 9.728, 19.702], [6.618, 8.358, 21.577], [6.376, 4.832, 18.436], [0.816, 7.656, 14.795], [3.082, 8.642, 19.387], [6.709, 7.396, 17.937], [1.291, 1.904, 19.928], [4.867, 7.244, 19.892], [10.12, 4.356, 23.153], [3.248, 9.878, 17.538], [8.368, 3.063, 23.525], [8.379, 4.361, 19.808], [1.369, 1.693, 22.047], [1.442, 0.531, 15.687], [4.868, 8.315, 23.533], [3.12, 4.355, 23.15], [9.888, 9.871, 17.589], [4.871, 1.692, 22.047], [1.343, 9.73, 19.274], [1.358, 7.266, 19.95], [4.797, 9.785, 19.582], [3.118, 3.104, 21.564], [8.411, 0.647, 18.243], [4.902, 2.152, 19.66], [1.373, 5.503, 23.584], [3.119, 0.577, 21.762], [8.369, 6.948, 22.064], [1.368, 3.062, 23.518], [8.268, 5.715, 16.283], [1.305, 5.875, 18.246], [8.37, 10.759, 23.581], [10.12, 5.832, 21.772], [6.58, 8.704, 19.454], [10.118, 9.612, 23.16], [1.288, 0.579, 17.628], [10.0, 4.722, 18.096], [4.869, 3.062, 23.519], [10.112, 3.108, 21.566], [8.264, 5.858, 18.356], [4.87, 5.502, 23.583], [10.129, 8.576, 19.434], [10.11, 8.359, 21.578], [8.366, 8.316, 23.539], [10.144, 1.983, 17.78], [6.618, 3.106, 21.565], [6.636, 10.163, 17.859], [8.369, 1.696, 22.05], [6.791, 3.159, 19.406], [4.871, 6.944, 22.061], [6.621, 4.355, 23.152], [8.382, 7.206, 19.933], [3.015, 7.223, 17.921], [1.474, 5.114, 16.467], [4.764, 0.704, 17.902], [3.119, 9.611, 23.156], [6.621, 5.831, 21.769], [1.37, 10.758, 23.578], [10.148, 3.25, 19.476], [4.868, 10.758, 23.579], [1.366, 8.316, 23.531], [8.371, 5.504, 23.585], [4.908, 6.162, 18.089], [2.947, 3.11, 19.473], [6.619, 9.61, 23.159], [1.372, 4.417, 19.659], [1.369, 6.945, 22.061], [6.62, 0.578, 21.765], [3.117, 8.356, 21.576], [10.137, 7.193, 17.969], [9.14, 8.048, 15.914], [6.338, 1.639, 14.373], [9.977, 4.02, 15.913], [8.963, 9.784, 14.134], [3.62, 4.638, 18.388], [3.452, 3.98, 15.826], [0.924, 9.871, 13.668], [4.898, 6.038, 16.136], [4.782, 1.242, 16.03], [6.588, 5.767, 15.536], [3.324, 7.722, 15.515], [5.729, 10.319, 13.208], [7.137, 2.206, 17.69], [3.327, 0.332, 15.302], [8.429, 1.848, 19.914]]}, "run_times": ["melt and quench of 2 cells with the learned potential PET-MAD, 64 runs (159 atoms): 2,457 to 6,247 s each on 4 vCPUs (AMD EPYC, Intel Xeon).", "r²SCAN relaxation, 128 runs (159 atoms): 148 to 805 s each on 16 vCPUs (AMD EPYC, Intel Xeon).", "HSE06 single point, 4 runs (159 atoms): 485 to 818 s each on 16 vCPUs (AMD EPYC, Intel Xeon)."]}